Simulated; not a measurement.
{"formula": "CaAgP", "space_group": "F-43m", "property": "relaxed structure and formation energy", "method": {"name": "r²SCAN", "program": "dft", "known_error": "On compounds other than oxides and halides in our tests, it missed measured formation enthalpies by 0.06 eV per atom and volumes by 1.6% on average. Its competing phases and elements may have used any of our builds. Put on one zero, their energies agreed within 0.13 meV per atom in nine of ten, but about one magnetic run in fifty ended in another state."}, "notes": ["A learned potential took the relaxation's first steps, and DFT finished it. No distortion of lower symmetry was looked for, except any that an order of spins or orbitals brings, so the crystal may be unstable against one.", "The hull is built from a list of measured and predicted phases of these elements, in the same method. Most of those were relaxed by a learned potential and then loosely by DFT, which in a few left the potential's cell as it was.", "In our tests the cohesive energies of 22 transition metals missed by 0.4 eV per atom on average, and a compound carries its elements' errors in proportion.", "The formation energy is relative to fcc Ca, fcc Ag and black P (measured enthalpies usually start from red P or else from white P, which lies higher)."], "structure": {"cell": {"a": 6.447}, "sites": [["Ca", "4a", 0, 0, 0], ["Ag", "4b", 0.5, 0.5, 0.5], ["P", "4c", 0.25, 0.25, 0.25]], "relaxed_in": "r²SCAN", "before_relaxation": {"source": "a calculated one from the Alexandria database", "space_group": "F-43m", "cell": {"a": 6.47}, "sites": [["Ca", "4a", 0, 0, 0], ["Ag", "4b", 0.5, 0.5, 0.5], ["P", "4c", 0.25, 0.25, 0.25]]}}, "values": {"formation_energy_eV_per_atom": -0.778, "energy_above_hull_meV_per_atom": 98, "cohesive_energy_eV_per_atom": 3.56, "band_gap_eV": 0.96, "gap_is_direct": true, "least_direct_gap_eV": 0.96, "density_g_per_cm3": 4.43, "volume_Å3_per_atom": 22.33, "magnetic_order": "none", "dimensions_of_bonding": 3, "is_polar": false, "nearest_neighbours_Å": {"Ag–P": 2.79, "Ca–P": 2.79}, "neighbours": {"Ca": "4 P at 2.79 Å and 6 Ag at 3.22 Å [CaP₄ tetrahedron]", "Ag": "4 P at 2.79 Å and 6 Ca at 3.22 Å [AgP₄ tetrahedron]", "P": "4 Ag at 2.79 Å and 4 Ca at 2.79 Å [PAg₄Ca₄ cube]"}, "lowest_mixture_of_other_formulas": [{"formula": "CaP", "space_group": "P-62m", "share_of_atoms": 0.667, "formation_energy_eV_per_atom": -1.283, "structure_is_from": "the Materials Project"}, {"formula": "Ag", "share_of_atoms": 0.333}], "energy_above_that_mixture_meV_per_atom": 77}, "measured": ["Measured on CaAgP (P-62m): volume 19.93 Å³/atom (diffraction)."], "notes_on_the_results": {"notes": ["Through its 4 P, Ca shares edges with 6 Ag, and corners with 12 Ca (Ca–P–Ca 109°) and 4 Ag. Through its 4 P, Ag shares edges with 6 Ca, and corners with 4 Ca and 12 Ag (Ag–P–Ag 109°).", "The crystal lies 98 meV per atom above another structure of this formula, a measured one (COD 7209300) in space group P-62m. That structure has a formation energy of −0.876 eV per atom and 19.9 Å³ per atom, and is listed with 9 atoms in its primitive cell. On its own mesh of k-points, that structure's gap is 0.2 eV in r²SCAN (a full calculation, which looks between those k-points, may find it up to 1 eV narrower, or closed).", "No moments survive from a start with parallel spins.", "The band gap is direct, at Γ.", "At its size, the gap in r²SCAN is typically 20 to 40% too narrow, by our tests, and can be under half the real one."]}, "run_times": {"relaxation_and_ground_state": ["The learned potential PET-MAD, first guess at the structure, which DFT may not use (3 atoms): 8 s on 4 vCPUs (Intel Xeon).", "r²SCAN single point, 2 runs (3 atoms): 5 s (8×8×8 k-mesh) and 6 s (5×5×5 k-mesh, spin-polarised) on 4 vCPUs (Intel Xeon).", "r²SCAN relaxation (3 atoms, 7×7×7 k-mesh, 4 steps): 7 s on 4 vCPUs (Intel Xeon).", "r²SCAN single point with band energies, 2 runs (3 atoms, 7×7×7 k-mesh): 4 s (bands at 2 k-points) and 7 s (bands at 72 k-points) on 4 vCPUs (Intel Xeon).", "Together these used 2.5 vCPU-minutes."]}}